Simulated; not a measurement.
{"material": "bilayer BiBr₃", "family": "bilayers of layered halides, oxides and other crystals", "design": {"layer": "BiBr3"}, "joint": "bilayer BiBr₃", "method": "Two layers in vacuum, at 0 K, with their atoms and lattice relaxed in r²SCAN+rVV10 (PAW, 500 eV, and 700 eV for the lattice). They are also pressed up to 1.2 Å closer and relaxed again, and the lower minimum is kept. Stiffnesses are those between the layers' centres of mass, with each plane of atoms free to move as a whole, and that for shear is the mean of two directions. The parted layers keep the joint's lattice. Where a crystal has two unlike gaps that alternate, only one is calculated. Band gaps are found on a k-mesh, where any spin–orbit shift is r²SCAN's, and any shift to HSE06 is interpolated from a mesh that may be coarser. Energies and forces have no spin–orbit coupling or dipole correction. No other stacking, magnetic order or charge-density wave is sought.", "check_against_measurements": {"summary": "The gap was compared with those of 43 bulk crystals (Crystallography Open Database), 36 of them with halogens outermost. On the 40 that gave a value it was 0.02 Å too wide on average, and 0.11 Å off in a change between two of them, against 1.0 Å for predicting none. Only three had gaps under 2 Å, which came out about 0.16 Å too narrow, and without them the error is 0.09 Å against 0.46. All but one had at most 8 atoms in a layer's cell, as only half of the list does. The comparison leaves out hydroxides, which are unchecked, and five layers with pnictogens outermost that had been compared earlier, one of which was 1.1 Å wider than its bulk crystal. The stiffnesses were compared with 13 crystals' each, nearly all from a bulk crystal's elastic constants or vibrations, which needn't be a bilayer's. A change in the shear stiffness was off by a factor of 2.3, against 2.7 for predicting none, and one in the normal stiffness by a factor of 2.6, which is no better than predicting none. Without that same pnictogen the factors are 1.5 and 1.9. The work of separation is unchecked.", "properties": {"gap between the layers": {"bar": "met", "least_change_taken_as_resolved": "0.35 Å"}}, "failed": {"normal stiffness": "an error in a change of 0.96 in the logarithm, against a bar of 0.25 and 0.88 for predicting no change"}}, "start": "The layers began as they lie in a library's structure of the crystal, in space group 12, which a learned potential had relaxed. Their gap began at 3.47 Å. Once relaxed, they were pressed 1.2 Å closer and relaxed again, which led to the same energy, within 0.002 J/m².", "spins": "The calculation has no spin polarisation.", "k_mesh": [9, 9], "values": {"normal_stiffness_GPa_per_nm": 33.6, "breathing_mode_per_cm": 23.7, "breathing_mode_share_of_rigid_motion": 1.0, "shear_stiffness_GPa_per_nm": 8.8, "shear_modes_per_cm": [12.0, 12.3], "gap_between_outermost_nuclei_angstrom": 3.077, "nearest_atoms": "Br–Br", "nearest_distance_angstrom": 3.9, "work_of_separation_J_per_m2": 0.165, "rigid_pull_angstrom_and_J_per_m2": [[-0.359, 0.0336], [-0.179, 0.0069], [0.001, 0.0], [0.181, 0.0049], [0.361, 0.0162], [0.541, 0.0304], [0.721, 0.0453], [0.901, 0.0597], [1.081, 0.0729]], "one_layer_as_it_lies_in_the_joint": {"method": "HSE06 plus r²SCAN's spin–orbit shift", "band_gap_eV": 2.84}, "bilayer": {"method": "HSE06 plus r²SCAN's spin–orbit shift", "band_gap_eV": 2.74}}, "structure_before_relaxing": {"lattice_angstrom": [[7.4453, 0.0, 0.0], [-3.7155, 6.4519, 0.0], [0.0, 0.0, 25.92]], "symbols": ["Bi", "Br", "Br", "Br", "Br", "Br", "Br", "Bi", "Bi", "Br", "Br", "Br", "Br", "Br", "Br", "Bi"], "positions_angstrom": [[-1.858, 5.378, 9.544], [3.229, 5.586, 11.224], [4.543, 3.234, 7.893], [3.195, 0.901, 11.195], [0.535, 5.551, 7.893], [0.501, 0.866, 7.864], [-0.814, 3.218, 11.195], [5.587, 1.074, 9.544], [3.109, 1.09, 16.376], [0.75, 1.298, 18.056], [-1.651, 5.398, 14.725], [4.446, 3.065, 18.027], [5.501, 1.263, 14.725], [1.752, 3.03, 14.696], [0.437, 5.382, 18.027], [-0.607, 3.238, 16.376]], "layer": [0, 0, 0, 0, 0, 0, 0, 0, 1, 1, 1, 1, 1, 1, 1, 1]}, "structure": {"lattice_angstrom": [[7.1424, -0.0038, 0.0], [-3.5677, 6.1876, 0.0], [0.0, 0.0, 25.92]], "symbols": ["Bi", "Br", "Br", "Br", "Br", "Br", "Br", "Bi", "Bi", "Br", "Br", "Br", "Br", "Br", "Br", "Bi"], "positions_angstrom": [[-1.774, 5.175, 9.753], [3.023, 5.23, 11.421], [4.259, 3.107, 8.09], [3.01, 1.012, 11.391], [0.567, 5.241, 8.09], [0.562, 0.973, 8.08], [-0.625, 3.113, 11.391], [5.37, 1.046, 9.753], [2.971, 1.024, 16.166], [0.637, 1.101, 17.839], [-1.744, 5.148, 14.528], [4.207, 3.017, 17.829], [5.332, 1.058, 14.528], [1.751, 3.028, 14.498], [0.515, 5.151, 17.829], [-0.595, 3.086, 16.166]], "layer": [0, 0, 0, 0, 0, 0, 0, 0, 1, 1, 1, 1, 1, 1, 1, 1]}, "run_times": ["r²SCAN+rVV10 relaxation of the lattice in the DFT code, 2 runs (16 atoms): 127 to 1,036 s each on 16 vCPUs (AMD EPYC, Intel Xeon).", "r²SCAN+rVV10 relaxation, 3 runs (8 to 16 atoms): 14 to 81 s each on 16 vCPUs (AMD EPYC, Intel Xeon).", "r²SCAN+rVV10 single points, 7 runs (16 atoms): 21 to 283 s each on 16 vCPUs (AMD EPYC).", "r²SCAN+rVV10 band edges, 4 runs (8 to 16 atoms): 14 to 25 s each on 16 vCPUs (AMD EPYC, Intel Xeon).", "r²SCAN spin–orbit band edges (8 atoms): 54 s on 16 vCPUs (AMD EPYC).", "HSE06 band edges, 2 runs (8 to 16 atoms): 31 to 364 s each on 16 vCPUs (AMD EPYC, Intel Xeon).", "r²SCAN spin–orbit band edges (16 atoms): 66 s on 60 vCPUs (AMD EPYC)."]}